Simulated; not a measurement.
{"formula": "BaSiH6", "space_group": "R-3m", "property": "refractive index and optical absorption", "method": {"name": "r²SCAN by independent particles, moved to HSE06's gap, without excitons, local fields, phonons or spin–orbit coupling", "program": "dft", "known_error": "In our tests on 54 crystals with direct gaps over 1.2 eV, it missed the refractive index measured below the gap by 3% on average, while Abbe numbers were about a quarter too high, and absorption near the edge was often only half the measured."}, "notes": ["The onsets share the error of HSE06's gap. In our tests on 150 semiconductors to which it gave 1 to 4 eV, HSE06 missed the measured gap by 0.3 eV on average, and was up to about 1 eV too narrow in ionic ones.", "Coordinates of k are in the reciprocal axes of the conventional cell.", "The remaining notes are on the crystal's structure and ground state.", "The gap in r²SCAN is typically 20 to 30% too narrow, by our tests."], "caution": "The crystal's structure or ground state is in some doubt; see the notes after the results.", "values": {"refractive_index_at_long_wavelengths": 1.98, "electronic_permittivity": 3.93, "refractive_index_at_589_nm": 2.05, "refractive_index_at_589_nm_by_polarisation": {"across c": 2.01, "along c": 2.11}, "birefringence_at_long_wavelengths": 0.091, "birefringence_at_589_nm": 0.103, "abbe_number": 22, "onset_of_direct_absorption_at_1_per_μm_eV": 4.12, "onset_above_band_gap_eV": 1.1, "onset_of_direct_absorption_at_10_per_μm_eV": 4.64, "direct_absorption_at_589_nm_per_μm": 0, "efficiency_of_an_ideal_solar_cell_0.5_μm_thick_by_direct_absorption_percent": 0.0}, "structure": {"cell": {"a": 6.861, "c": 6.567}, "sites": [["Ba", "3a", 0, 0, 0], ["Si", "3b", 0, 0, 0.5], ["H", "18h", 0.1074, 0.8926, 0.6451]], "relaxed_in": "r²SCAN", "starting_structure": "a calculated one from the Alexandria database"}, "ground_state": {"method": "r²SCAN", "program": "dft", "energy_above_hull_meV_per_atom": 18, "magnetic_order": "none"}, "notes_on_the_results": {"notes": ["Every transition is moved up by 0.54 eV, which makes the least direct gap 4.10 eV, as in HSE06. The band gap in HSE06 is 3.02 eV, and without phonons nothing is absorbed between the two.", "The transition across r²SCAN's least direct gap, at a point near k = (0, 0, 0.28), is allowed: its Kane energy 2|p|²/m is 1.17 eV, as a mean over polarisations (1.8 across c and 0.00 along c). That is summed over the 2 transitions within about 0.03 eV of the lowest.", "Some polarisation reaches 1 per μm at 4.11 eV, and at 4.45 eV all of them do, a spread of 0.35 eV. By axis, it is first reached at 4.11 eV across c and 4.45 eV along c.", "Up to 11 eV, the mean ε₂, smoothed by 0.1 eV, has peaks of 4.4 at 5.2 eV, 4.4 at 6.3 eV, 6.1 at 7.9 eV and 4.7 at 9.8 eV.", "Sunlight (AM1.5G) offers 1.8 mA/cm² above the band gap of 3.02 eV, of which a film 500 nm thick on a mirror, with no reflection at its front, absorbs 0.0 by direct transitions. With only the radiative loss of a perfect absorber with that gap, a film's efficiency would be 0.0%. With so indirect a gap a real film also absorbs with a phonon's help, as silicon does, and could be far more efficient.", "The remaining notes are on the crystal's structure and ground state.", "The crystal lies 18 meV per atom above another structure of this formula, one from our own calculations in space group C2/c."]}, "run_times": {"this_property": ["HSE06 single point with band energies (8 atoms, 5×5×5 k-mesh, bands at 4 k-points): 10 s on 16 vCPUs (Intel Xeon).", "r²SCAN single point with independent-particle optics (8 atoms, 160 k-points, 37 bands, k·p interpolation between the k-points): 13 s on 4 vCPUs (AMD EPYC).", "r²SCAN single point with independent-particle optics (8 atoms, 160 k-points, 1 k-point for the optics, 19 empty bands): 3 s on 4 vCPUs (AMD EPYC).", "Together these used 3.7 vCPU-minutes."]}}